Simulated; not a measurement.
{"formula": "Ba2Pd4AuSn3", "space_group": "P-4m2", "property": "plasma frequency and Fermi velocity", "method": {"name": "r²SCAN", "program": "The DFT code and BoltzTraP2 26.3.1", "known_error": "In our tests on 28 metals, its plasma frequencies missed the measured ones by 13% in the median and were mostly too high, most of all in the magnets Fe and FeSn, at 1.7 and 2.6 times the measured."}, "notes": ["BoltzTraP2 interpolated the bands from 550 irreducible k-points. The sums over the Fermi surface are at 300 K, without spin–orbit coupling. The plasma frequency is Drude's, unscreened. All electrons are taken to have one mean free path λ, which isn't calculated. Correlations that make electrons heavier are left out."], "values": {"plasma_frequency_eV": 4.23, "rms_fermi_velocity_1e5_m_per_s": 5.6, "resistivity_times_mean_free_path_1e-16_ohm_m2": 16.1, "lowest_plasma_frequency_eV": 2.71, "highest_plasma_frequency_eV": 4.82, "resistivity_times_mean_free_path_along_best_axis_1e-16_ohm_m2": 12.5, "resistivity_times_mean_free_path_along_worst_axis_1e-16_ohm_m2": 38.7}, "structure": {"cell": {"a": 4.769, "c": 10.609}, "sites": [["Ba", "2g", 0, 0.5, 0.2545], ["Pd", "1a", 0, 0, 0], ["Pd", "1b", 0.5, 0.5, 0], ["Pd", "2g", 0, 0.5, 0.6317], ["Au", "1c", 0.5, 0.5, 0.5], ["Sn", "1d", 0, 0, 0.5], ["Sn", "2g", 0, 0.5, 0.885]], "relaxed_in": "r²SCAN", "starting_structure": "a calculated one from the Alexandria database"}, "ground_state": {"method": "r²SCAN", "program": "dft", "energy_above_hull_meV_per_atom": 37, "magnetic_order": "none"}, "notes_on_the_results": {"notes": ["The plasma frequency is 4.82 eV in the ab plane and 2.71 along c, with a root mean square of 4.23. On their own k-mesh, these sums have 0.53 states per eV and atom at the Fermi level.", "The resistivity times λ is 12.5 × 10⁻¹⁶ Ω m² in the ab plane and 38.7 along c, with a harmonic mean of 16.1."]}, "run_times": {"this_property": ["r²SCAN single point with band energies (10 atoms, 192 k-points, bands at 40 k-points): 31 s on 4 vCPUs (AMD EPYC).", "r²SCAN single point with band energies, 6 runs (10 atoms, 192 k-points): from 20 s (bands at 105 k-points) to 47 s (bands at 320 k-points) on 16 vCPUs (AMD EPYC), summing to 3.6 min.", "BoltzTraP2, band interpolation and Boltzmann transport, 4 runs (10 atoms, 7 bands): from 3 s (40 irreducible k-points) to 7 s (550 irreducible k-points) on 4 vCPUs (AMD EPYC), summing to 20 s.", "Together these used 61 vCPU-minutes."]}}